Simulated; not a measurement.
{"formula": "Ti3NbSn2C2", "space_group": "P3m1", "property": "optical response and colour of a metal", "method": {"name": "r²SCAN", "program": "dft", "known_error": "In our tests on 21 metals, its reflectance near 633 nm missed the measured one by 4 percentage points in the median, but by 19 to 28 in copper, TiN and AuAl₂, and in an earlier test by 38 in VN."}, "notes": ["The spectrum is that of independent particles, without local fields or spin–orbit coupling. The free electrons' damping isn't calculated, but taken as 0.1 eV. The transitions between bands are smeared by 0.1 eV, and their lifetimes, which would smooth peaks and dips, are left out.", "A reflectance is a flat surface's at normal incidence, and the colour is that of its mirror reflection in daylight. They and ε are means over polarisations. The film is free-standing and has that mean ε, and the sunlight is AM1.5G. The sphere is far smaller than the wavelength, and a value for a range is a mean over photon energy. The dip is the lowest clear local minimum from 390 to 750 nm, and its place is only rough.", "The lowest plasmon is taken as the first energy at which ε₁ rises through zero with an ε₂ under 2, or under 5 if that zero is sharp. The strongest peak of energy loss can lie far higher. Over 8 eV ε₁ often grazes zero, so the plasmon can be many eV wide, and another zero could have counted. Its energy hasn't been tested against measurement."], "structure": {"cell": {"a": 3.17, "c": 13.848}, "sites": [["Ti", "1a", 0, 0, 0], ["Ti", "1a", 0, 0, 0.3343], ["Ti", "1b", "1/3", "2/3", 0.4944], ["Nb", "1b", "1/3", "2/3", 0.8313], ["Sn", "1a", 0, 0, 0.6613], ["Sn", "1b", "1/3", "2/3", 0.167], ["C", "1c", "2/3", "1/3", 0.4142], ["C", "1c", "2/3", "1/3", 0.9215]], "relaxed_in": "r²SCAN", "starting_structure": "a calculated one from the Open Quantum Materials Database"}, "values": {"unscreened_plasma_energy_of_free_electrons_eV": 4.38, "least_unscreened_plasma_energy_over_polarisations_eV": 2.73, "polarisation_of_plasmon_and_onset": "across c", "lowest_plasmon_eV": 16.54, "interband_onset_eV": null, "reflectance_percent": {"450 nm": 49, "550 nm": 46, "633 nm": 45, "650 nm": 46}, "permittivity_at_633_nm": {"ε1": 4.8, "ε2": 15}, "dip_in_reflectance": {"wavelength_nm": 610, "reflectance_percent": 44}, "interband_ε2": {"0.5 eV": 38, "0.75 eV": 45, "1 eV": 31, "1.25 eV": 20, "1.5 eV": 18, "2 eV": 15, "3 eV": 14, "5 eV": 13}, "colour_CIELAB": {"L*": 73, "a*": -1, "b*": -3, "C*": 3}, "sunlight_absorbed_by_an_opaque_piece_percent": 46, "daylight_through_a_10_nm_film_percent": 26, "width_of_hyperbolic_range_eV": 0.0, "absorption_of_a_small_sphere_in_water_um2_per_um3": {"400 to 700 nm": 13, "700 to 1350 nm": 6.6}, "mean_interband_ε2_from_800_to_2500_nm": 30}, "ground_state": {"method": "r²SCAN", "program": "dft", "energy_above_hull_meV_per_atom": 0, "magnetic_order": "none"}, "notes_on_the_results": {"notes": ["The free electrons' plasma energy is 4.38 eV (5.0 across c and 2.7 along c). The plasmon is given for light polarised across c, where the crystal conducts best. That polarisation's ε₁ first rises through zero at 1.55 eV, but with an ε₂ of 17 that is too damped to count as a plasmon. The lowest zero that is sharp, or has little loss, is the plasmon at 16.54 eV.", "For light polarised across c, the ε₂ of the transitions between bands is already over 1 at 0.3 eV, the lowest energy that is looked at, so no onset is given. A clear window, in which it stays under 1 just above the plasmon, is looked for only where the plasmon lies under 5 eV.", "At 633 nm, depending on the polarisation, it reflects 45% across c and 43% along c, a contrast of 2 points.", "The absorption of a small sphere of it in water has no strong, clear peak between 0.5 and 5 eV, but rises to 40 μm² per μm³ by 5 eV. The sphere's plasmon needs ε₁ near −3.5 and a small ε₂.", "From 4.01 eV to 5.28 eV, ε₁ is negative for one polarisation and positive for another, and that is the widest of several such stretches. But to count as hyperbolic it has to be larger in size than ε₂ in both, and no such range is 0.05 eV wide. Within that stretch it comes nearest at 4.48 eV, where ε is −4.1 + 14i across c and 4.6 + 16i along c."]}, "run_times": {"this_property": ["r²SCAN single point with independent-particle optics (8 atoms, 784 k-points, 102 bands, k·p interpolation between the k-points): 95 s on 4 vCPUs (AMD EPYC)."]}}